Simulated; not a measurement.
{"formula": "AgCuCdSnSe4", "space_group": "I-4", "property": "point defect", "of": {"defect": "Gd on Cd's site"}, "method": {"name": "HSE06 supercell at one k-point, with the atoms held where r²SCAN+rVV10 left them after a search in PBEsol, and corrected for its size, with the 4f electrons of Gd held in the core, as many as Gd³⁺ has", "program": "VASP 6.6.1, with our DFT code for the band gap and the permittivities, and pydefect 0.10.1 for the correction", "known_error": "This sort of defect wasn't checked systematically, but donors' levels deeper than 0.1 eV were 0.3 eV from measured ones on average, and anion vacancies' 0.5 eV; any level at which the 4f shell of Gd gains or loses an electron is missing, and so is any charge that needs one; those tests had no host whose gap r²SCAN closes."}, "notes": ["Charges from +1 to −1 were calculated, in a supercell of 48 atoms whose images lie 11.0 Å apart. There, at one mean-value k-point, away from Γ, VASP relaxed eleven defect structures with PBEsol, and then, with r²SCAN+rVV10, the best at each charge that the defect held. A relaxation stops, often at its first step in the second functional, once it is predicted to gain under 4 meV more in the first or 8 meV in the second, and that gain is counted. One that runs out of steps may have up to 50 meV left. The size correction (after Kumagai and Oba) uses a static permittivity of 12.7 to 14.7 by axis, from our DFT code's perturbation theory with r²SCAN. That functional gives this crystal next to no gap, so the permittivity is a rough one, from a coarse k-mesh that avoids the points of high symmetry.", "The 4f electrons of Gd are held in the core, so any band edge, level or trapping that they would bring is left out.", "A shallow level's depth isn't the hybrid's own, since the model takes its mass and permittivity from the study in r²SCAN.", "The values leave out spin–orbit coupling.", "The remaining notes are on the crystal's structure and ground state.", "r²SCAN+rVV10 puts Cu's and Ag's filled d levels too high, so such a compound's gap is typically 0.6 to 1.1 eV too narrow, and can close."], "caution": "Some of these results are doubtful; see the notes after them.", "structure": {"cell": {"a": 5.824, "c": 12.162}, "sites": [["Ag", "2a", 0, 0, 0], ["Cu", "2c", 0, 0.5, 0.25], ["Cd", "2b", 0, 0, 0.5], ["Sn", "2d", 0, 0.5, 0.75], ["Se", "8g", 0.2362, 0.2599, 0.1341]], "relaxed_in": "r²SCAN+rVV10", "starting_structure": "a calculated one from the Open Quantum Materials Database"}, "values": {"host_band_gap_eV": 0.61, "stable_charges": [1, 0], "transition_levels": [{"charges": "+1/0", "above_valence_band_eV": 0.61, "below_conduction_band_eV": 0.0, "kind": "shallow donor"}]}, "ground_state": {"method": "r²SCAN+rVV10", "program": "our DFT code", "energy_above_hull_meV_per_atom": 24, "magnetic_order": "none"}, "notes_on_the_results": {"notes": ["VASP then ran HSE06 on two of the defect's structures and on the perfect cell, with the atoms held. Those are the states that were stable in r²SCAN or might become so, and the hybrid hasn't tested any other charge. The valence-band top is the perfect cell's highest level, moved by r²SCAN's step from its k-point to the true top, and the gap of 0.6 eV is HSE06's by our DFT code.", "As the Fermi level rises through the gap, the defect's charge goes from +1 to 0. (+1/0) is shallow: no deeper state of its electron was found, and a hydrogen-like model with a calculated band mass of 0.071 free-electron masses binds it by under 0.01 eV. No negative state was found to be stable in the gap.", "Counting from the valence-band top, the study from r²SCAN+rVV10's energies, in the same gap, has (+1/0) shallow, under 0.01 eV from the conduction-band bottom by a hydrogen-like model.", "At a charge of +1, it has 4 Se at 2.76 Å, where Cd had 4 Se at 2.64 Å.", "With so narrow a gap in r²SCAN the bands are far from parabolic, so the band mass is rough, and so is a shallow level's depth. Only the nearest neighbours are listed, so longer bonds may be left out.", "In r²SCAN+rVV10 the crystal's bands meet or nearly do, so its step to the valence-band top is rough."]}, "run_times": {"this_property": ["Our DFT code, r²SCAN single point, 2 runs (8 atoms): 13 s (4×4×4 k-mesh) and 39 s (432 k-points) on 4 vCPUs (AMD EPYC).", "Our DFT code, r²SCAN single point with band energies, 2 runs (8 atoms, 245 k-points): 19 s (bands at 150 k-points) and 34 s (bands at 542 k-points) on 16 vCPUs (AMD EPYC).", "Our DFT code, r²SCAN single point with band energies, 2 runs (8 atoms): 13 s (5×5×5 k-mesh, bands at 4 k-points) and 25 s (245 k-points, bands at 3 k-points) on 4 vCPUs (AMD EPYC).", "Our DFT code, HSE06 single point, 2 runs (8 atoms, 75 k-points): 51 to 62 s each on 16 vCPUs (AMD EPYC).", "Our DFT code, HSE06 single point with band energies (8 atoms, 75 k-points, bands at 3 k-points): 1.8 min on 16 vCPUs (AMD EPYC).", "Our DFT code, r²SCAN DFPT permittivity and Born charges with their ground state (8 atoms, 4×4×4 k-mesh): 3.4 min on 16 vCPUs (AMD EPYC).", "Our DFT code, r²SCAN DFPT Γ-point phonons with their ground state (8 atoms, 4×4×4 k-mesh): 12 min on 16 vCPUs (AMD EPYC).", "pydefect, finite-size charge corrections, 11 runs: 2 to 3 s each on 4 vCPUs (AMD EPYC), summing to 24 s.", "Its runs, timed or not, include those on the perfect crystal, and the semilocal search for the defect's structures."]}}